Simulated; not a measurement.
{"film": "amorphous La₂Hf₂O₇", "guest": "Co", "charge": "0", "method": "Plane-wave PAW DFT in our DFT code, at Γ, in fixed periodic cells with one added atom of the guest. Many starts were proposed by a learned potential, and r²SCAN found every structure here, with a cutoff of 330 eV, coarse grids and a held total spin. Energies are single points at those structures, with a free spin and the program's search for lower electronic states, in r²SCAN, r²SCAN+rVV10 and PBEsol at 570 eV, and in HSE06 and DD-PBE0 at 510 eV. (The cutoffs are smooth, and the program's warnings quote their upper ends, 10% higher.) Another method may prefer another site, spin or path than r²SCAN's. DD-PBE0 is PBE0 with 1/ε∞ of exact exchange, here 0.24. A full shell with a wide gap was tested for a magnetic state only in r²SCAN. There is no spin–orbit coupling, and no thermal or zero-point term. A cell's highest filled and lowest empty Kohn–Sham levels are given where they lie at the guest, shifted for its images, which can put them outside the gap.", "cells": "The film is modelled by 6 periodic cells, with no surface, which were chosen from 8 for a low energy and a wide gap. First the learned potential PET-MAD-S 1.6 quenched them from the melt at a median rate of about 80 K/ps, with springs to keep hot anions from pairing. r²SCAN, in an earlier build of our DFT code, then aged each by keeping whichever of over 100 local disturbances lowered it, and r²SCAN+rVV10 relaxed it to zero stress. This record uses 2 of them.", "check_against_measurements": "This film and charge haven't been checked. In the method's main check, which it missed, singly charged ions' barriers in SiO₂ and As₂Se₃ were about a quarter too low. Six looser comparisons were from 56% too low to 31% too high, and four disputed or doubtful measurements were missed by factors of 2 to 9.", "known_errors": "Cells' barriers scatter by a median 21% of their mean. A missed chain leaves a barrier too high, and a missed site too low. Searched twice as hard from another seed, 11 barriers under 2.8 eV moved by a mean of 7% (37% at worst). Higher ones are usually too high: 11 moved by a mean of 12% (39% at worst), mostly downwards. The RPA, at r²SCAN's structures, differed from 113 full shells' barriers by a mean of 4%, and VASP's r²SCAN from 14 barriers by 1%. In cells four times as large, 9 barriers at charge +1 moved by a mean of 1.4%, and 3 other saddles weren't found again. Real films have rarer and deeper traps, and other defects, than a few small cells do.", "film_alone": {"atoms_in_a_cell": {"Hf": 20, "La": 20, "O": 70}, "density_g_per_cm3": 7.73, "r²SCAN_permittivity_at_Γ_as_a_median_of_three_cells": {"static": 21.91, "optical": 4.13}, "gap_at_Γ_eV": {"r²SCAN": 4.1, "r²SCAN+rVV10": 4.03, "PBEsol": 3.6, "HSE06": 5.19, "DD-PBE0": 5.84}}, "definitions": "A cell's barrier is the highest top on the lowest chain of hops found that takes the guest from its lowest site to a site at least 10 Å away, and counts from the lowest site. The search, in r²SCAN, pulled the guest from the low sites in many directions, ran elastic bands between some of them, converged the saddles that mattered, and relaxed to both sides of each. The other methods were run only at the first site and r²SCAN's one or two highest tops, so they can miss their own highest. It's that atom's own barrier, with no field and no other defect. The charge is the whole cell's, and the barrier has no correction for its images. The film's strain energy is that of its atoms as they stand, with the guest taken away, over the untouched film. Its lasting change compares the last site with the first, each emptied and relaxed. Two of the film's atoms count as bonded up to 0.33 Å over their covalent radii's sum, unless both are Si, Ge, B or P and they share two or more N, O or C neighbours. A bond is listed as broken or made only if their distance also changes by over 0.5 Å, and a metal's contacts with metals, Si or Ge aren't listed.", "this_charge's_mean_energy_over_the_stablest_at_mid-gap_eV": {"r²SCAN": 1.53, "HSE06": 2.42}, "mean_barrier_eV": {"r²SCAN": 1.38, "r²SCAN+rVV10": 1.39, "PBEsol": 1.25, "HSE06": 1.54, "DD-PBE0": 1.55}, "methods_spread_percent_of_r²SCAN's": 22, "methods_agree_on_the_cells'_order": true, "rates": {"about": "log₁₀ of the rate a second of such a move, from each method's mean barrier, with an assumed prefactor of 10¹³ a second, no field, and the film and the charge unchanged. An error of 0.2 eV is 1.5 powers of ten at 400 °C.", "100 °C": {"r²SCAN": -5.6, "r²SCAN+rVV10": -5.8, "PBEsol": -3.9, "HSE06": -7.8, "DD-PBE0": -7.9, "r²SCAN's_slowest_and_fastest_cells": [-7.1, -4.3]}, "400 °C": {"r²SCAN": 2.7, "r²SCAN+rVV10": 2.6, "PBEsol": 3.6, "HSE06": 1.5, "DD-PBE0": 1.4, "r²SCAN's_slowest_and_fastest_cells": [1.9, 3.4]}}, "by_cell": {"cell 1": {"search": "213 pulls and 17 bands met 80 sites and 15 converged saddles, in 7,439 force calls, of which the last 4,119 gained little or nothing.", "barrier_eV": {"r²SCAN": 1.28, "r²SCAN+rVV10": 1.3, "PBEsol": 1.08, "HSE06": 1.38, "DD-PBE0": 1.39}, "r²SCAN": {"lowest_site": {"film's_bonds_changed": "none", "neighbours_Å": "O 1.80, O 1.90, La 2.78", "guest's_Bader_charge_e": 0.2, "cell's_moment_μB": 1.0, "guest's_Hirshfeld_moment_μB": 1.15, "highest_filled_level": {"over_the_film's_valence_edge_eV": 2.29, "share_on_the_guest": 0.77}, "lowest_empty_level": {"over_the_film's_valence_edge_eV": 3.89, "share_on_the_guest": 0.65}, "film's_strain_energy_eV": 0.61, "atoms_within_3.6_Å_of_the_guest_xyz": "O 1.19 1.23 0.56; O -1.47 -0.98 -0.69; La 0.48 -1.27 -2.43; Hf 2.90 0.29 -0.05; O -1.57 2.46 -0.61; O -1.47 0.79 2.52; Hf -2.49 0.75 -1.54; La -2.17 -1.31 1.74; O -1.17 0.76 -2.97; Hf -2.15 2.31 1.39; La 0.81 1.61 3.02; O 2.87 -1.23 -1.74"}, "highest_top": {"distance_from_the_lowest_site_Å": 10.6, "film's_bonds_changed_since_then": "none", "neighbours_Å": "O 1.92, O 1.96, La 2.46", "guest's_Bader_charge_e": 0.34, "cell's_moment_μB": 1.0, "guest's_Hirshfeld_moment_μB": 1.08, "highest_filled_level": {"over_the_film's_valence_edge_eV": 2.61, "share_on_the_guest": 0.79}, "film's_strain_energy_eV": 0.62, "atoms_within_3.6_Å_of_the_guest_xyz": "O 1.21 -1.40 0.47; O -0.66 1.79 0.42; La 2.14 0.26 -1.20; Hf -0.07 -1.52 2.03; O -1.92 0.64 -1.56; O -1.98 -0.64 1.59; Hf -2.67 1.12 0.57; Hf -0.92 2.48 -1.58; O 1.05 0.12 2.94; O 0.91 2.25 -2.13; O 1.19 -1.43 -2.72; O -1.95 -2.13 -1.86; O -1.11 -3.13 1.14; O 3.40 0.70 0.81"}, "hops": [{"top_eV": 0.56, "neighbours_at_the_top_Å": "O 1.84, O 2.24, O 2.43, La 2.93, La 3.02", "next_site_eV": 0.24, "neighbours_there_Å": "O 1.83, O 1.90, La 2.84, La 3.38", "guest_moves_Å": 1.6, "film's_largest_move_Å": 0.7}, {"top_eV": 0.89, "neighbours_at_the_top_Å": "O 1.95, O 2.02, O 2.04, La 2.98, La 3.23", "next_site_eV": 0.41, "neighbours_there_Å": "O 1.83, O 1.84, La 2.54, La 3.43", "guest_moves_Å": 1.9, "film's_largest_move_Å": 0.5, "lesser_sites_passed": 1}, {"top_eV": 1.07, "neighbours_at_the_top_Å": "O 1.95, O 2.10, La 2.60, La 2.91", "next_site_eV": 0.31, "neighbours_there_Å": "O 1.78, O 1.79, La 2.70", "guest_moves_Å": 2.3, "film's_largest_move_Å": 0.5, "lesser_sites_passed": 1}, {"top_eV": 0.93, "neighbours_at_the_top_Å": "O 1.93, O 1.97, O 2.26, La 2.53", "next_site_eV": 0.42, "neighbours_there_Å": "O 1.83, O 1.91, La 2.57", "guest_moves_Å": 3.0, "film's_largest_move_Å": 0.6, "lesser_sites_passed": 3}, {"top_eV": 1.19, "neighbours_at_the_top_Å": "O 1.85, O 1.94, O 2.52, Hf 2.57, La 2.62, La 2.77", "next_site_eV": 0.95, "neighbours_there_Å": "O 1.85, O 2.03, O 2.06, Hf 2.44, La 2.70", "guest_moves_Å": 3.8, "film's_largest_move_Å": 0.4, "lesser_sites_passed": 3}, {"top_eV": 1.28, "neighbours_at_the_top_Å": "O 1.92, O 1.96, La 2.46", "next_site_eV": 0.81, "neighbours_there_Å": "O 1.93, O 1.99, O 2.16, Hf 2.67", "guest_moves_Å": 2.7, "film's_largest_move_Å": 0.7}], "film's_bonds_changed_at_the_end": {"broken": {"La–O": 1}, "made": {"La–O": 1}}, "lasting_change_in_the_film_eV": 0.0}}, "cell 2": {"search": "13 paths that a learned potential proposed, 704 pulls and 48 bands met 196 sites and 96 converged saddles, in 22,909 force calls, of which the last 2,178 gained little or nothing.", "barrier_eV": {"r²SCAN": 1.49, "r²SCAN+rVV10": 1.48, "PBEsol": 1.41, "HSE06": 1.7, "DD-PBE0": 1.7}, "r²SCAN": {"lowest_site": {"film's_bonds_changed": {"broken": {"Hf–O": 1, "La–O": 7}, "made": {"Hf–O": 2, "La–O": 5}}, "neighbours_Å": "O 1.78, O 1.84", "guest's_Bader_charge_e": 0.23, "cell's_moment_μB": 1.0, "guest's_Hirshfeld_moment_μB": 1.1, "highest_filled_level": {"over_the_film's_valence_edge_eV": 2.34, "share_on_the_guest": 0.79}, "lowest_empty_level": {"over_the_film's_valence_edge_eV": 3.97, "share_on_the_guest": 0.6}, "film's_strain_energy_eV": 0.55, "atoms_within_3.6_Å_of_the_guest_xyz": "O 0.72 0.52 1.55; O -0.95 -0.64 -1.44; Hf -1.72 -1.91 -0.04; La 0.10 1.17 -2.57; O -2.67 -0.50 0.98; La 1.54 -1.78 1.78; O 3.01 -0.82 -0.30; La -1.53 0.99 2.57; O -0.21 -3.24 0.61; O -0.91 3.12 -1.24; O -0.65 -1.75 2.95; O 2.32 2.02 -1.82"}, "highest_top": {"distance_from_the_lowest_site_Å": 8.1, "film's_bonds_changed_since_then": {"broken": {"Hf–O": 2, "La–O": 5}, "made": {"Hf–O": 1, "La–O": 5}}, "neighbours_Å": "O 2.01, O 2.02, O 2.06, La 2.51, Hf 2.54", "guest's_Bader_charge_e": 0.31, "cell's_moment_μB": 1.0, "guest's_Hirshfeld_moment_μB": 1.15, "highest_filled_level": {"over_the_film's_valence_edge_eV": 1.99, "share_on_the_guest": 0.8}, "lowest_empty_level": {"over_the_film's_valence_edge_eV": 3.56, "share_on_the_guest": 0.32}, "film's_strain_energy_eV": 0.88, "atoms_within_3.6_Å_of_the_guest_xyz": "O -0.58 -0.74 1.78; O 0.12 2.01 0.19; O -0.58 0.35 -1.94; La -2.48 -0.33 0.13; Hf 1.08 1.69 -1.56; O 1.07 -1.97 -1.36; O -1.71 -2.26 -0.95; La 1.67 -0.01 2.49; Hf -0.58 -1.63 -2.57; La -0.01 -3.03 0.68; O 2.30 -2.22 1.33; O 2.86 0.83 -1.77"}, "hops": [{"top_eV": 1.27, "neighbours_at_the_top_Å": "O 1.87, O 2.07, La 2.58, La 2.81", "next_site_eV": 0.59, "neighbours_there_Å": "O 1.93, O 1.99, O 2.13, La 2.83, La 2.88", "guest_moves_Å": 2.0, "film's_largest_move_Å": 1.6, "lesser_sites_passed": 5}, {"top_eV": 1.25, "neighbours_at_the_top_Å": "O 1.86, O 2.03, O 2.33, La 2.55", "next_site_eV": 0.4, "neighbours_there_Å": "O 1.79, O 1.84, La 2.79, La 3.00", "guest_moves_Å": 4.2, "film's_largest_move_Å": 0.2, "lesser_sites_passed": 3}, {"top_eV": 1.47, "neighbours_at_the_top_Å": "O 1.78, O 1.97, O 2.44, La 2.60, La 2.65, La 2.82", "next_site_eV": 0.98, "neighbours_there_Å": "O 1.82, O 2.02, O 2.23, La 2.46, La 2.86", "guest_moves_Å": 6.1, "film's_largest_move_Å": 0.5, "lesser_sites_passed": 9}, {"top_eV": 1.43, "neighbours_at_the_top_Å": "O 1.83, O 2.03, O 2.37, La 2.37, Hf 2.57", "next_site_eV": 0.39, "neighbours_there_Å": "O 1.90, O 1.90, O 2.12, La 2.71", "guest_moves_Å": 2.3, "film's_largest_move_Å": 0.5, "lesser_sites_passed": 1}, {"top_eV": 1.42, "neighbours_at_the_top_Å": "O 1.94, O 1.97, O 2.08, La 2.40, Hf 2.59, La 2.93", "next_site_eV": 0.84, "neighbours_there_Å": "O 1.79, O 1.83, La 2.50, La 2.79", "guest_moves_Å": 2.0, "film's_largest_move_Å": 0.9, "lesser_sites_passed": 3}, {"top_eV": 1.49, "neighbours_at_the_top_Å": "O 2.01, O 2.02, O 2.06, La 2.51, Hf 2.54", "next_site_eV": 0.99, "neighbours_there_Å": "O 1.94, O 2.04, O 2.20, O 2.24, La 2.85", "guest_moves_Å": 3.4, "film's_largest_move_Å": 1.8, "lesser_sites_passed": 3}], "film's_bonds_changed_at_the_end": {"broken": {"Hf–O": 2, "La–O": 9}, "made": {"Hf–O": 1, "La–O": 10}}, "lasting_change_in_the_film_eV": 0.08}}}, "run_times": ["further relaxations at one charge, in r²SCAN at the searches' cutoff, in our DFT code, 2 runs (111 atoms): 215 to 262 s each on one H100.", "a stretch of the search for hops, in r²SCAN at the searches' cutoff, in our DFT code, 5 runs (111 atoms): 504 to 4,324 s each on one H100.", "bands that could complete a lower chain, in r²SCAN at the searches' cutoff, in our DFT code, 3 runs (111 atoms): 124 to 220 s each on one H100.", "single points in r²SCAN, with the search for lower states, in our DFT code, 7 runs (110 to 111 atoms): 125 to 1,495 s each on 8 vCPUs (AMD EPYC 9755, Intel Xeon 6975P-C).", "single points in r²SCAN, then r²SCAN+rVV10, then PBEsol, with the search for lower states, in our DFT code, 6 runs (111 atoms): 428 to 1,239 s each on 8 vCPUs (AMD EPYC 9755, Intel Xeon Platinum 8375C).", "single points in HSE06, then DD-PBE0, with the search for lower states, in our DFT code, 6 runs (111 atoms): 44 to 55 s each on one H100.", "relaxations of the film with the guest taken out, in r²SCAN at the searches' cutoff, in our DFT code, 2 runs (110 atoms): 406 to 489 s each on 4 vCPUs (AMD EPYC 9755).", "searches for saddles and their ends with a learned potential, and not DFT, 2 runs (111 atoms): 344 to 349 s each on one shared H100.", "saddles from proposed paths, in r²SCAN at the searches' cutoff, in our DFT code (111 atoms): 739 s on one H100."]}